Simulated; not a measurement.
{"formula": "BaSrNi4Sn2", "space_group": "P-6m2", "property": "plasma frequency and Fermi velocity", "method": {"name": "r²SCAN", "program": "The DFT code and BoltzTraP2 26.3.1", "known_error": "In our tests on 28 metals, its plasma frequencies missed the measured ones by 13% in the median and were mostly too high, most of all in the magnets Fe and FeSn, at 1.7 and 2.6 times the measured."}, "notes": ["BoltzTraP2 interpolated the bands from 637 irreducible k-points. The sums over the Fermi surface are at 300 K, without spin–orbit coupling. The plasma frequency is Drude's, unscreened. All electrons are taken to have one mean free path λ, which isn't calculated. Correlations that make electrons heavier are left out."], "values": {"plasma_frequency_eV": 4.63, "rms_fermi_velocity_1e5_m_per_s": 5.37, "resistivity_times_mean_free_path_1e-16_ohm_m2": 13.2, "lowest_plasma_frequency_eV": 1.08, "highest_plasma_frequency_eV": 5.62, "resistivity_times_mean_free_path_along_best_axis_1e-16_ohm_m2": 9.05, "resistivity_times_mean_free_path_along_worst_axis_1e-16_ohm_m2": 149}, "structure": {"cell": {"a": 4.366, "c": 10.86}, "sites": [["Ba", "1a", 0, 0, 0], ["Sr", "1d", "1/3", "2/3", 0.5], ["Ni", "2g", 0, 0, 0.286], ["Ni", "2h", "1/3", "2/3", 0.2283], ["Sn", "2i", "2/3", "1/3", 0.259]], "relaxed_in": "r²SCAN", "starting_structure": "a calculated one from the Open Quantum Materials Database"}, "ground_state": {"method": "r²SCAN", "program": "dft", "energy_above_hull_meV_per_atom": 102, "magnetic_order": "none"}, "notes_on_the_results": {"notes": ["The plasma frequency is 5.62 eV in the ab plane and 1.08 along c, with a root mean square of 4.63. On their own k-mesh, these sums have 0.64 states per eV and atom at the Fermi level.", "The resistivity times λ is 9.05 × 10⁻¹⁶ Ω m² in the ab plane and 149 along c, with a harmonic mean of 13.2."]}, "run_times": {"this_property": ["r²SCAN single point with band energies, 2 runs (8 atoms, 324 k-points): 22 s (bands at 48 k-points) and 34 s (bands at 108 k-points) on 4 vCPUs (AMD EPYC).", "r²SCAN single point with band energies, 5 runs (8 atoms, 324 k-points): from 20 s (bands at 240 k-points) to 28 s (bands at 320 k-points) on 16 vCPUs (AMD EPYC), summing to 2.1 min.", "BoltzTraP2, band interpolation and Boltzmann transport, 4 runs (8 atoms, 6 bands): from 6 s (240 irreducible k-points) to 8 s (637 irreducible k-points) on 4 vCPUs (AMD EPYC), summing to 28 s.", "Together these used 39 vCPU-minutes."]}}